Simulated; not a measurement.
{"material": "amorphous C₅₅Si₂₇N₁₁H₇ at 2.098 g/cm³", "nominal_atomic_percent": {"C": 55.0, "H": 7.0, "N": 11.0, "Si": 27.0}, "how_its_cells_were_made": "Learned potentials (NEPs) cooled 6 melts of about 106 atoms (starting temperature 3900 to 4000 K) at 8.6 to 35 K/ps, at the stated density. Of several coolings of each, the amorphous one of lowest energy was annealed by the learned potential PET-MAD. The amorphous ones were 3 from NEP89. VASP, in r²SCAN+rVV10 without spin, then relaxed each glass's atoms at 0 K. Springs hindered gas molecules from forming while it was hot, and where there is Si they also hinder any O from bonding to C or H. The density is an input. So fast a quench leaves far more dangling bonds than a real film has, and the composition may really crystallise or unmix.", "cells": 3, "density": {"method": "It's an input.", "g_per_cm3": 2.1}, "pressure": {"method": "The static pressure at that density, in r²SCAN+rVV10 by our DFT code.", "known_error": "It was within 1.5 GPa of VASP's in 19 films. It depends on the quench, and isn't a prediction of a deposited film's stress.", "gpa": -1.2}, "thermal_conductivity": {"method": "Calculated by the harmonic theory of Allen and Feldman, in r²SCAN+rVV10 without spin, by our plane-wave PAW DFT code. That relaxed each cell's atoms again at its volume, to 0.003 eV/Å, and found its force constants by perturbation theory, at 500 eV and the k-point (¼, ¼, ¼). They were interpolated to 4×4×4 wavevectors. The long-ranged forces of the Born charges are left out in every cell, where the filled and empty levels at that k-point, which may be a defect's, lie within 0.5 eV, and the levels there are smeared by 0.05 eV. A mode's diffusivity sums its couplings to the others by the heat flux, and we gave that sum's delta function a Gaussian's standard deviation of 1.8 to 2 meV, which is four spacings of the lower half of the modes. The modes have Bose–Einstein statistics, and the structure is frozen at every temperature. Anharmonicity, the long free paths of sound waves, any electrons' heat and a film's interfaces are left out.", "known_error": "It failed its check, and can read far too low. For 17 films of silicon nitride, silicon and carbon at room temperature, it gave a median 0.7 of the measured value, and 0.4 to 1.0 for eight in ten. It told them apart no better than one constant does. Hydrogenated silicon came out at a third of the measured value, and a bulk diamond-like carbon at under a tenth. Three carbon films read 0.8 to 1.5 at room temperature, and 0.4 to 0.9 at 100 K.", "numerical_tests": "In tests on ten networks' cells, more k-points moved the value at 300 K by 1% or less, and the Born charges' forces by up to 3%. Twice the atoms raised silicon's by 11%. VASP's force constants, with our own sum, agreed within about 1% in one cell.", "cautions": ["Some of these results are doubtful; see the notes after them."], "at_300_k_w_per_m_k": 0.937, "its_standard_error_over_the_cells": 0.03, "by_cell_at_300_k_w_per_m_k": {"1": 0.968, "2": 0.971, "3": 0.872}, "thermal_diffusivity_at_300_k_mm2_per_s": 0.557, "by_temperature_w_per_m_k": {"100 K": 0.391, "150 K": 0.598, "200 K": 0.75, "250 K": 0.858, "300 K": 0.937, "400 K": 1.04, "500 K": 1.1, "600 K": 1.14}, "notes_on_the_results": {"cautions": ["In every cell, halving or doubling the Gaussian changes the value at 100 K by 11%."]}}, "minimum_thermal_conductivity": {"method": "Cahill and Pohl's formula, for comparison, with the speeds of sound from Voigt's averages of VASP's r²SCAN+rVV10 elastic constants. For those a learned potential proposed how the ions follow a strain.", "known_error": "For 17 films, the value at 300 K was a median 0.75 of the measured one, and 0.55 to 1.5 for eight in ten. It told them apart no better than one constant does.", "longitudinal_and_transverse_speeds_km_per_s": [8.89, 5.16], "at_300_k_w_per_m_k": 1.4, "at_high_temperature_w_per_m_k": 2.0}, "thermodynamics": {"method": "Our harmonic sums over the same r²SCAN+rVV10 modes of our DFT code, at constant volume.", "known_error": "They weren't checked against measurements. They leave out anharmonicity, expansion, the glass transition and the configurational entropy.", "heat_capacity_j_per_g_k": {"100 K": 0.209, "150 K": 0.38, "200 K": 0.54, "250 K": 0.681, "300 K": 0.802, "400 K": 0.99, "500 K": 1.12, "600 K": 1.22}, "vibrational_entropy_at_300_k_j_per_k_and_mole_of_atoms": 9.9, "zero_point_energy_mev_per_atom": 134.0}, "vibrations": {"method": "Our sums over the same harmonic r²SCAN+rVV10 modes and Allen–Feldman diffusivities of our DFT code, with the cells pooled. A participation ratio is 1 where all atoms share a mode's energy equally.", "known_error": "They weren't checked against measurements. In four cells of various glasses, VASP's wavenumbers agreed within about 5 cm⁻¹ (root mean square). So small a cell describes the lowest band poorly, and overstates a localised mode's participation ratio.", "columns": ["per cent of the modes", "their mean diffusivity in mm²/s", "per cent of the conductivity at 300 K", "their mean participation ratio at Γ"], "by_wavenumber_per_cm": {"0 to 200": [9.3, 1.062, 33.6, 0.36], "200 to 400": [21.0, 0.673, 42.1, 0.39], "400 to 600": [19.2, 0.404, 17.8, 0.36], "600 to 800": [17.2, 0.157, 4.2, 0.26], "800 to 1000": [11.2, 0.154, 1.6, 0.11], "1000 to 1200": [7.6, 0.124, 0.5, 0.09], "1200 to 1400": [5.9, 0.042, 0.1, 0.08], "1400 to 1600": [4.2, 0.032, 0.0, 0.06], "1600 to 1800": [0.6, 0.001, 0.0, 0.02], "1800 to 2000": [0.3, 0.001, 0.0, 0.02], "2000 to 2200": [1.1, 0.003, 0.0, 0.02], "2800 to 3000": [0.7, 0.0, 0.0, 0.01], "3000 to 3200": [1.5, 0.0, 0.0, 0.01]}}, "notes_on_the_results": {"remarks": ["3 of the 6 melts ended with crystallites or stacked layers, and are left out."]}, "run_times": ["r²SCAN+rVV10 relaxation, perturbation theory and Allen–Feldman sums in our DFT code, 3 runs (103 to 108 atoms): 501 to 640 s each on 16 vCPUs (AMD EPYC)."]}